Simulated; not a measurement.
{"formula": "BaSrPt2As2", "space_group": "P-3m1", "property": "optical response and colour of a metal", "method": {"name": "r²SCAN+rVV10", "program": "dft", "known_error": "In our tests on 21 metals, its reflectance near 633 nm missed the measured one by 4 percentage points in the median, but by 19 to 28 in copper, TiN and AuAl₂, and in an earlier test by 38 in VN."}, "notes": ["The spectrum is that of independent particles, without local fields or spin–orbit coupling. The free electrons' damping isn't calculated, but taken as 0.1 eV. The transitions between bands are smeared by 0.1 eV, and their lifetimes, which would smooth peaks and dips, are left out.", "The lowest plasmon is taken as the first energy at which ε₁ rises through zero with an ε₂ under 2, or under 5 if that zero is sharp. The strongest peak of energy loss can lie far higher."], "values": {"unscreened_plasma_energy_of_free_electrons_eV": 4.6, "least_unscreened_plasma_energy_over_polarisations_eV": 1.3, "polarisation_of_plasmon_and_onset": "across c", "lowest_plasmon_eV": 3.2, "interband_onset_eV": null, "width_of_clear_window_above_plasmon_eV": 0.0, "reflectance_percent": {"450 nm": 37, "550 nm": 43, "633 nm": 57, "650 nm": 58}, "permittivity_at_633_nm": {"ε1": -4.1, "ε2": 6.5}, "interband_ε2": {"0.5 eV": 1.5, "0.75 eV": 1.7, "1 eV": 8.6, "1.25 eV": 21, "1.5 eV": 21, "2 eV": 5.8, "3 eV": 4.1, "5 eV": 6.0}, "plasmonic_quality_−ε1/ε2_at_633_nm": 0.64, "colour_CIELAB": {"L*": 73, "a*": 10, "b*": 11, "C*": 15}, "sunlight_absorbed_by_an_opaque_piece_percent": 50, "daylight_through_a_10_nm_film_percent": 50, "width_of_hyperbolic_range_eV": 0.54, "absorption_of_a_small_sphere_in_water_um2_per_um3": {"400 to 700 nm": 29, "700 to 1350 nm": 4.7}, "mean_interband_ε2_from_800_to_2500_nm": 11}, "structure": {"cell": {"a": 4.278, "c": 9.256}, "sites": [["Ba", "1a", 0, 0, 0], ["Sr", "1b", 0, 0, 0.5], ["Pt", "2d", "1/3", "2/3", 0.263], ["As", "2d", "1/3", "2/3", 0.7422]], "relaxed_in": "r²SCAN+rVV10", "starting_structure": "a calculated one from the Alexandria database"}, "ground_state": {"method": "r²SCAN+rVV10", "program": "dft", "energy_above_hull_meV_per_atom": 23, "magnetic_order": "none"}, "notes_on_the_results": {"notes": ["A reflectance is a flat surface's at normal incidence, and the colour is that of its mirror reflection in daylight. They and ε are means over polarisations. The film is free-standing, and the sunlight is AM1.5G. The sphere is far smaller than the wavelength, and a value for a range is a mean over photon energy.", "The crystal is so anisotropic that the film is calculated from the whole tensor of ε, and not from its mean. The film's value is the daylight that passes through flat grains which are much wider than the wavelength, averaged over all their orientations, for unpolarised light that falls face on. A single crystal 10 nm thick would pass 45 to 56%, depending on its orientation. A film whose grains are far smaller than its thickness would pass 51%, by Bruggeman's effective medium. We haven't tested either model of the grains against a measured film, and grains of a size between them can give a value outside both.", "The free electrons' plasma energy is 4.60 eV (5.6 across c and 1.3 along c). The plasmon is given for light polarised across c, where the crystal conducts best. That polarisation's ε₁ first rises through zero at 1.05 eV, but with an ε₂ of 17 that is too damped to count as a plasmon. The lowest zero that is sharp, or has little loss, is the plasmon at 3.20 eV. By axis, the lowest plasmons are: 3.20 eV (a zero at 1.05 eV is too damped) across c and 0.47 eV along c.", "Up to 8 eV, the mean ε₂ of the transitions between bands has local peaks of 24 at 1.4 eV, 5.9 at 2.6 eV and 8.9 at 4.1 eV. For light polarised across c, the ε₂ of the transitions between bands is already over 1 at 0.3 eV, the lowest energy that is looked at, so no onset is given. It is over 1 at the plasmon, so no clear window, in which it would stay under 1, opens there.", "At 633 nm, by axis, ε is −9.9 + 7.2i across c and 7.4 + 5.0i along c. Depending on the polarisation, it reflects 72% across c and 27% along c, a contrast of 45 points.", "Between 0.5 and 5 eV, a small sphere of it in water absorbs with its most prominent peak at 3.04 eV, where its cross-section for each volume is 50 μm² per μm³ and ε is −1.6 + 3.6i for the polarisation that absorbs most. The sphere's plasmon needs ε₁ near −3.5 and a small ε₂.", "From 1.64 eV to 2.18 eV the crystal is hyperbolic: ε₁ is negative for one polarisation and positive for another, and in both larger in size than ε₂. The loss matters least at 1.81 eV, where ε is −14 + 9.6i across c and 7.7 + 5.2i along c. Its lower end is set by the negative ε₁, and just beyond it ε is −20 + 20i across c. Its upper end is set by the negative ε₁, and just beyond it ε is −4.8 + 4.8i across c. The next widest such range is from 0.51 to 0.89 eV."]}, "run_times": {"this_property": ["r²SCAN+rVV10 single point with independent-particle optics (6 atoms, 500 k-points, 106 bands, k·p interpolation between the k-points): 56 s on 4 vCPUs (AMD EPYC)."]}}